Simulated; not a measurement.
{"formula": "Na9LuSi4S12", "space_group": "C2", "property": "spin–orbit splittings at the band edges", "method": {"name": "r²SCAN with spin–orbit coupling", "program": "dft", "known_error": "In our tests on 11 semiconductors with no atom heavier than tellurium, r²SCAN's split-off energies were typically 5% under the measured ones (in Carrier and Wei, arXiv:cond-mat/0403409), while its gaps are usually too narrow, and its spin splittings have had only one test against measurement (Sakano et al., arXiv:1205.3005)."}, "notes": ["The bands, and so the gap, were made self-consistent with spin–orbit coupling, with no atom moved.", "But for a few atoms, the crystal's cell is nearly 2 copies of a smaller one. The smaller cell's bands and phonon branches are folded into this one's zone, so a gap may be direct, or a state or mode lie at Γ, only by that folding.", "Coordinates of k are in the reciprocal axes of the conventional cell.", "The remaining notes are on the crystal's structure and ground state.", "The gap in r²SCAN is typically 20 to 30% too narrow, by our tests."], "values": {"r²SCAN_gap_without_the_coupling_eV": 3.2, "r²SCAN_gap_with_the_coupling_eV": 3.17, "valence_top_at": "zone-boundary point k = (1, 0, −0.5)", "conduction_bottom_at": "near k = (0.17, 0, 0.38)", "valence_spin_splitting_meV": 0, "valence_spin_splitting_coefficient_α_eV_Å": "under 0.05", "conduction_spin_splitting_meV": 54}, "structure": {"cell": {"a": 14.665, "b": 11.464, "c": 6.628, "beta": 98.59}, "sites": [["Na", "2a", 0, 0, 0], ["Na", "2a", 0, 0.3186, 0], ["Na", "2b", 0, 0.8404, 0.5], ["Na", "4c", 0.2467, 0.1677, 0.2435], ["Na", "4c", 0.249, 0.8418, 0.2546], ["Na", "4c", 0.2482, 0.9847, 0.7548], ["Lu", "2b", 0, 0.4964, 0.5], ["Si", "4c", 0.0786, 0.6643, 0.0227], ["Si", "4c", 0.0795, 0.162, 0.5335], ["S", "4c", 0.1152, 0.3269, 0.3962], ["S", "4c", 0.1153, 0.5099, 0.8653], ["S", "4c", 0.117, 0.6494, 0.3491], ["S", "4c", 0.1269, 0.0149, 0.3854], ["S", "4c", 0.1265, 0.8168, 0.8968], ["S", "4c", 0.1278, 0.1639, 0.8494]], "relaxed_in": "r²SCAN", "starting_structure": "a guess, made by putting other elements into another crystal's structure, and relaxing or resizing it with learned potentials"}, "ground_state": {"method": "r²SCAN", "program": "dft", "energy_above_hull_meV_per_atom": 0, "magnetic_order": "none"}, "notes_on_the_results": {"notes": ["Without the coupling, neither edge is a threefold level that lies clear of the other bands, so no split-off energy is given.", "Spins at the valence edge: the band's two branches lie within 1 meV of each other. Near the zone-boundary point k = (1, 0, −0.5) they have no splitting that is linear in k, or one with a coefficient under 0.05 eV Å. The fit gives about 0.023, which is too small to be resolved here.", "Spins at the conduction edge: the band's two branches lie 54 meV apart. The edge lies 0.130 Å⁻¹ from the zone-boundary point k = (0, 0, 0.5), where time reversal makes them meet, and 36 meV lower than the band there. The mean of the two branches is lower at the edge too, and without the coupling the edge already lies 0.11 Å⁻¹ from that point. So it has been moved by something besides the splitting, and no linear coefficient describes it. Close to that point the band's branches part by 2αk, with α of 0.43 eV Å roughly along [0 0 1] and next to nothing across it, which doesn't count as the edge's."]}, "run_times": {"this_property": ["r²SCAN+SOC single point with band energies (26 atoms, 24 k-points, with a search for the band edges over many further k-points): 2.8 min on 16 vCPUs (Intel Xeon)."]}}